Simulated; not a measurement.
{"formula": "Ti6PdAu", "space_group": "Pm-3", "property": "plasma frequency and Fermi velocity", "method": {"name": "r²SCAN", "program": "The DFT code and BoltzTraP2 26.3.1", "known_error": "In our tests on 28 metals, its plasma frequencies missed the measured ones by 13% in the median and were mostly too high, most of all in the magnets Fe and FeSn, at 1.7 and 2.6 times the measured."}, "notes": ["BoltzTraP2 interpolated the bands from 371 irreducible k-points. The sums over the Fermi surface are at 300 K, without spin–orbit coupling, averaged over magnetic domains. The plasma frequency is Drude's, unscreened. All electrons are taken to have one mean free path λ, which isn't calculated. Correlations that make electrons heavier are left out.", "These are the figures of the magnetic order that is given, and can change much with that order."], "caution": "The crystal's structure or ground state is in some doubt; see the notes after the results.", "structure": {"cell": {"a": 5.071}, "sites": [["Ti", "6f", 0.2511, 0, 0.5], ["Pd", "1a", 0, 0, 0], ["Au", "1b", 0.5, 0.5, 0.5]], "relaxed_in": "r²SCAN", "starting_structure": "a calculated one from the Open Quantum Materials Database"}, "values": {"plasma_frequency_eV": 2.12, "rms_fermi_velocity_1e5_m_per_s": 1.9, "resistivity_times_mean_free_path_1e-16_ohm_m2": 22.3}, "ground_state": {"method": "r²SCAN", "program": "dft", "energy_above_hull_meV_per_atom": 1, "magnetic_order": "antiferromagnetic"}, "notes_on_the_results": {"notes": ["On their own k-mesh, these sums have 0.78 states per eV and atom at the Fermi level.", "The remaining notes are on the crystal's structure and ground state.", "DFT often gives a metal weak moments that the real one lacks, so this one's may not be real."]}, "run_times": {"this_property": ["r²SCAN single point with band energies, 5 runs (16 atoms, 7×7×7 k-mesh, spin-polarised): from 34 s (bands at 56 k-points) to 92 s (bands at 320 k-points) on 16 vCPUs (AMD EPYC), summing to 5.1 min.", "BoltzTraP2, band interpolation and Boltzmann transport, 3 runs (16 atoms): from 8 s (22 bands, 56 irreducible k-points) to 9 s (20 bands, 125 irreducible k-points) on 4 vCPUs (AMD EPYC), summing to 25 s.", "Together these used 84 vCPU-minutes."]}}